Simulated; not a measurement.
{"formula": "CsAc(TeO3)2", "space_group": "C2/c", "property": "electric field gradients and quadrupole couplings", "method": {"name": "r²SCAN", "program": "dft", "known_error": "In our tests on 74 crystals, 83 quadrupole couplings of various elements lay typically 10% from the measured ones, and within 25% four times in five, though small ones can be far off."}, "notes": ["The gradients are for atoms at rest. Vzz is the tensor's principal value of largest size. A coupling is the size of eQVzz/h, for the isotope's tabulated quadrupole moment Q (Stone, IAEA, INDC(NDS)-0833, 2021). A site's number counts its element's sites in the structure's order.", "Spin–orbit coupling is left out, which can move the gradients at and beside Te. In our tests it moved some heavy elements' by next to nothing, and Bi's in Bi₂Se₃ by over half.", "We haven't compared a gradient at Ac with measurement, so the known error doesn't cover it.", "The remaining notes are on the crystal's structure and ground state.", "The gap in r²SCAN is typically 20 to 30% too narrow, by our tests."], "caution": "Some of these results are doubtful; see the notes after them.", "values": {"sites": {"Cs": {"Vzz_1e21_V_per_m2": -11.4, "asymmetry": 0.3, "isotope": "133Cs", "quadrupole_coupling_size_MHz": 0.949, "highest_NQR_line_MHz": 0.202}, "Ac": {"Vzz_1e21_V_per_m2": 20.5, "asymmetry": 0.85}, "Te": {"Vzz_1e21_V_per_m2": -42.0, "asymmetry": 0.29}, "O1": {"Vzz_1e21_V_per_m2": 10.5, "asymmetry": 0.11, "Vzz_axis": "towards a neighbouring Te", "isotope": "17O", "quadrupole_coupling_size_MHz": 6.52, "highest_NQR_line_MHz": 1.95}, "O2": {"Vzz_1e21_V_per_m2": 10.1, "asymmetry": 0.29, "Vzz_axis": "towards a neighbouring Te", "isotope": "17O", "quadrupole_coupling_size_MHz": 6.23, "highest_NQR_line_MHz": 1.84}, "O3": {"Vzz_1e21_V_per_m2": 10.8, "asymmetry": 0.18, "Vzz_axis": "towards a neighbouring Te", "isotope": "17O", "quadrupole_coupling_size_MHz": 6.67, "highest_NQR_line_MHz": 1.99}}}, "structure": {"cell": {"a": 9.234, "b": 11.583, "c": 8.088, "beta": 104.56}, "sites": [["Cs", "4e", 0, 0.1703, 0.25], ["Ac", "4e", 0, 0.5641, 0.25], ["Te", "8f", 0.2009, 0.1175, 0.8238], ["O", "8f", 0.0921, 0.3908, 0.0689], ["O", "8f", 0.1814, 0.2688, 0.7439], ["O", "8f", 0.2247, 0.0329, 0.6368]], "relaxed_in": "r²SCAN", "starting_structure": "a calculated one from the Alexandria database"}, "ground_state": {"method": "r²SCAN", "program": "dft", "energy_above_hull_meV_per_atom": 9, "magnetic_order": "none"}, "notes_on_the_results": {"notes": ["By Löwdin's projections, O1's p orbital along the axis of Vzz holds 1.46 electrons, and the two across it 1.75 each on average; O2's p orbital along the axis of Vzz holds 1.46 electrons, and the two across it 1.76 each on average; O3's p orbital along the axis of Vzz holds 1.46 electrons, and the two across it 1.77 each on average. These counts move charge from anions to cations, so they compare only between sites with like neighbours, and to about 0.03 electron. In our tests such counts followed large changes of a gradient, but not always those of about 10%.", "Where the asymmetry is near 1, Vzz's sign and axis say little."]}, "run_times": {"this_property": ["r²SCAN single point with electric field gradients (20 atoms, 96 k-points): 23 s on 16 vCPUs (Intel Xeon).", "r²SCAN single point (20 atoms, 96 k-points): 32 s on 16 vCPUs (Intel Xeon).", "Together these used 15 vCPU-minutes."]}}